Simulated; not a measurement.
{"material": "amorphous SiO₂/largely crystalline HfO₂ with an oxide layer of 75% C and 25% Al", "family": "dipole layers between amorphous silica and largely crystalline hafnia", "design": {"dopant": "C", "codopant": "Al", "share": 25}, "added_cations_1e14_per_cm2": {"Al": 1.81, "C": 5.44}, "method": "Learned potentials made this structure. NEP89 quenched the two films, and PET-MAD relaxed them, and then, with every mass set to 25 u, melted the middle of the stack at 5000 K, held it at 3200 K for 4.5 ps, cooled it to 1400 K in 9 ps and then to 100 K, and relaxed it. r²SCAN at 500 eV (PAW, Γ point, dipole correction) then relaxed it for up to 12 steps, towards 0.12 eV/Å. Atoms tagged 0 stayed where the potentials put them, and those tagged 2 moved as one body. The undoped stacks' and crystalline oxides' values were calculated beforehand in the DFT code, with the same PAW files. A threshold shift is the vacuum step of a blank, which is the same stack with a layer of HfO₂, less this stack's. In trials with C alone, no chain of bonds joined the silica to the hafnia in 12 of 16 cells. The shift of such a cell is that of two separate faces with the oxide between them, and not of a bonded gate stack. About half of the carbon was free CO₂.", "check_against_measurements": "This method missed its check: for six elements, differences between mean shifts were 0.32 V off, where 0.25 was allowed and predicting no change gives 0.44. That supports a large change's direction, and not its size. The other quantities are unchecked. Measured with Al alone, in other stacks: +40 mV for each 10¹⁴/cm² (Suarez-Segovia et al., IEEE Electron Device Letters), and +0.12 V for 0.56 nm of its oxide (Zheng et al., IEEE Transactions on Electron Devices, 2022). No measured shift was compared for C.", "limits": "There is no silicon channel, gate metal or fixed charge, and the layer was put at the interface by hand. The potentials have no explicit long-range electrostatics. PET-MAD's energies favour large dipoles more than r²SCAN's do, so it probably exaggerates differences between layers. The slab's free faces can set its gap. The melt's height is fixed by an assumed volume for each oxide, which the added thickness mostly repeats.", "note": "This is one small glass. Its step scatters from glass to glass by 0.6 to 1.2 V, depending on the layer, so only the mean of many is a prediction. A state's shares are as the DFT code divides it among the atoms, and another division would give other shares.", "zero_of_the_shifts": "The blank only adds HfO₂ to HfO₂, which should shift nothing, yet its vacuum step lies 0.26 ± 0.05 V from that of the stack with no layer, for an unknown cause. So the zero of these shifts is unsure by about that much, and those from the blank were mostly more negative than the measured ones.", "threshold_shift_of_all_cells_V": {"mean": -0.354, "standard_error": 0.119, "cells": 121, "mean_from_the_stack_with_no_layer": -0.088}, "r2SCAN": {"vacuum_step_hafnia_less_silica_eV": -1.679, "slab_gap_eV": 4.241, "highest_filled_state_shares": {"Si": 0.0, "O": 0.96, "Hf": 0.04, "Al": 0.0, "C": 0.0}, "lowest_empty_state_shares": {"Si": 0.0, "O": 0.38, "Hf": 0.56, "Al": 0.0, "C": 0.07}, "threshold_shift_V": -0.173, "largest_force_left_eV_per_angstrom": 0.233, "dopants": {"Al": {"effective_coordination_number": 3.86, "oxygen_bond_angstrom": 1.759, "share_of_its_oxygens_on_Si": 0.12, "share_of_its_oxygens_on_Hf": 0.5}, "C": {"effective_coordination_number": 2.63, "oxygen_bond_angstrom": 1.24, "share_of_its_oxygens_on_Si": 0.06, "share_of_its_oxygens_on_Hf": 0.5}}, "Si_O_Si_bridges": 47, "oxygens_on_one_Si": 2, "O_O_bonds": 0}, "structure_from_the_learned_potentials": {"cell_angstrom": [10.5, 10.5, 30.0], "elements": "Si Si Si O O O O O Si O O O O O O O O O Si O Si O O O Si O O O O O Si O Si O O Si Si O Si Si Si O O O Si O O O Si O O Si O Si Si O O O O O O O O Si O O O Si Si O Si Si Hf O O Hf Hf O Hf O O O O O O Hf O Hf O Hf Hf O O Hf Hf O O O O Hf O O Hf O O O O Hf Hf Hf O Hf O O O O O Hf O O O O O Hf O Hf Hf O Hf O O O Hf O Hf O O O O O Hf O O O O O Al O O O C O O O O C C O O O C C O O C O Al", "tags": "10100011001001011011010010101011010110001111011001101101000110010101100012212221222112122222121212221112112111221111212111212122111122222121112111111111111111111111111", "positions_angstrom": [[5.754, 7.861, 11.355], [5.356, 6.507, 5.954], [5.534, 1.554, 9.337], [4.18, 5.397, 5.794], [1.628, 4.806, 5.722], [1.114, 8.47, 7.889], [4.479, 1.978, 10.529], [4.642, 4.56, 12.752], [8.049, 5.33, 6.166], [6.78, 2.412, 8.619], [9.55, 2.956, 11.949], [6.089, 2.103, 6.102], [2.906, 4.525, 8.018], [2.744, 2.69, 12.304], [0.042, 10.028, 6.09], [8.984, 4.247, 16.084], [6.426, 6.323, 11.459], [6.75, 5.894, 5.361], [3.021, 5.587, 9.272], [6.394, 9.136, 12.088], [1.043, 8.726, 6.296], [5.563, 8.186, 9.784], [2.514, 9.02, 5.737], [9.442, 9.755, 8.423], [0.594, 1.962, 9.473], [4.476, 9.098, 7.641], [4.312, 7.232, 11.913], [7.927, 3.803, 6.675], [2.787, 10.462, 11.785], [8.487, 1.21, 6.872], [9.926, 4.223, 10.886], [2.053, 1.534, 9.95], [0.017, 8.71, 9.046], [10.394, 5.502, 11.801], [3.513, 2.834, 6.081], [3.066, 1.514, 11.193], [9.625, 1.266, 11.778], [0.571, 7.324, 5.636], [4.574, 1.642, 6.454], [4.758, 7.742, 8.475], [3.109, 4.077, 13.072], [9.861, 1.215, 10.199], [6.377, 0.474, 10.245], [5.91, 1.188, 12.902], [0.358, 5.767, 6.075], [0.523, 3.53, 9.879], [0.839, 9.388, 10.231], [5.62, 6.753, 7.537], [9.351, 6.058, 8.601], [1.813, 5.989, 10.278], [8.954, 4.924, 9.74], [4.083, 9.208, 6.06], [4.269, 5.111, 10.229], [1.317, 6.331, 11.8], [9.804, 0.37, 7.294], [9.699, 7.389, 9.453], [4.896, 7.964, 5.335], [0.142, 5.61, 7.696], [4.504, 1.344, 8.059], [8.248, 0.552, 12.169], [2.23, 5.399, 12.791], [0.369, 1.413, 7.998], [4.37, 0.25, 5.636], [4.904, 5.695, 11.623], [9.456, 5.36, 5.34], [1.344, 7.964, 12.211], [3.315, 7.041, 8.641], [1.341, 9.608, 11.741], [6.682, 0.249, 11.844], [8.207, 6.273, 7.487], [3.06, 4.377, 6.394], [7.349, 2.369, 7.083], [9.747, 7.215, 19.06], [9.86, 5.168, 24.608], [6.364, 7.975, 24.664], [8.218, 0.503, 20.318], [1.114, 9.126, 24.233], [9.862, 10.418, 24.61], [8.111, 3.876, 24.238], [4.487, 3.687, 18.753], [1.112, 7.657, 22.842], [1.111, 5.132, 22.65], [2.861, 5.169, 24.604], [2.841, 3.774, 14.694], [9.872, 7.795, 17.074], [2.862, 1.293, 23.134], [1.674, 0.713, 18.669], [8.114, 9.126, 24.237], [6.359, 2.726, 24.665], [6.361, 1.29, 23.139], [1.112, 3.877, 24.232], [8.11, 2.405, 22.851], [10.053, 0.854, 21.053], [2.863, 6.543, 23.134], [7.978, 5.142, 20.547], [4.62, 10.382, 22.652], [3.538, 10.118, 15.029], [2.863, 7.979, 24.66], [4.618, 5.133, 22.652], [4.612, 3.876, 24.235], [2.662, 3.7, 20.412], [2.808, 6.219, 21.026], [1.288, 10.397, 20.561], [8.113, 7.656, 22.848], [8.0, 6.722, 14.437], [7.467, 7.251, 19.162], [8.111, 5.129, 22.654], [2.768, 7.419, 19.194], [9.443, 3.409, 18.141], [2.751, 2.556, 18.684], [4.615, 7.657, 22.846], [9.86, 1.29, 23.137], [2.9, 1.027, 21.062], [9.736, 6.436, 20.968], [8.378, 8.989, 20.003], [6.275, 6.164, 21.099], [8.111, 10.38, 22.655], [5.979, 2.386, 19.052], [6.362, 5.167, 24.611], [3.051, 9.058, 20.405], [4.333, 1.108, 18.988], [7.32, 2.843, 17.712], [1.11, 10.382, 22.65], [7.852, 0.797, 17.026], [9.865, 7.978, 24.66], [4.59, 10.355, 20.514], [4.616, 9.126, 24.235], [1.11, 2.405, 22.843], [0.97, 4.752, 20.471], [9.63, 3.776, 20.413], [6.504, 3.787, 20.368], [1.052, 6.239, 19.041], [6.364, 6.54, 23.138], [4.613, 2.407, 22.845], [9.861, 6.541, 23.136], [6.363, 10.416, 24.613], [2.864, 10.419, 24.603], [0.554, 8.924, 19.299], [2.86, 2.729, 24.658], [2.664, 8.575, 17.6], [4.567, 5.08, 20.42], [4.772, 2.765, 15.039], [9.862, 2.728, 24.662], [0.93, 3.521, 18.48], [9.181, 2.093, 16.018], [3.149, 2.674, 16.586], [6.231, 1.912, 14.454], [6.347, 1.162, 20.976], [0.296, 0.242, 12.413], [8.899, 5.348, 18.632], [9.634, 8.994, 16.707], [6.865, 0.401, 18.707], [4.986, 8.319, 15.243], [8.446, 9.37, 16.508], [7.647, 3.091, 14.667], [9.149, 6.585, 14.476], [3.616, 3.033, 15.474], [6.504, 0.77, 15.699], [10.305, 6.487, 14.51], [9.168, 1.432, 18.748], [4.264, 9.217, 15.146], [8.581, 3.184, 15.543], [0.096, 9.856, 16.599], [4.374, 6.393, 18.98], [7.228, 8.331, 19.78], [6.128, 8.79, 20.165], [1.396, 9.692, 17.793]]}, "structure_after_r2SCAN": {"cell_angstrom": [10.5, 10.5, 30.0], "elements": "Si Si Si O O O O O Si O O O O O O O O O Si O Si O O O Si O O O O O Si O Si O O Si Si O Si Si Si O O O Si O O O Si O O Si O Si Si O O O O O O O O Si O O O Si Si O Si Si Hf O O Hf Hf O Hf O O O O O O Hf O Hf O Hf Hf O O Hf Hf O O O O Hf O O Hf O O O O Hf Hf Hf O Hf O O O O O Hf O O O O O Hf O Hf Hf O Hf O O O Hf O Hf O O O O O Hf O O O O O Al O O O C O O O O C C O O O C C O O C O Al", "tags": "10100011001001011011010010101011010110001111011001101101000110010101100012212221222112122222121212221112112111221111212111212122111122222121112111111111111111111111111", "positions_angstrom": [[5.808, 7.74, 11.328], [5.356, 6.507, 5.954], [5.543, 1.524, 9.317], [4.18, 5.397, 5.794], [1.628, 4.806, 5.722], [1.114, 8.47, 7.889], [4.498, 1.933, 10.522], [4.616, 4.498, 12.761], [8.049, 5.33, 6.166], [6.78, 2.412, 8.619], [9.535, 2.934, 11.929], [6.089, 2.103, 6.102], [2.906, 4.525, 8.018], [2.726, 2.653, 12.268], [0.042, 10.028, 6.09], [9.067, 3.463, 15.818], [6.439, 6.195, 11.403], [6.75, 5.894, 5.361], [3.022, 5.583, 9.269], [6.554, 8.984, 12.004], [1.043, 8.726, 6.296], [5.564, 8.135, 9.787], [2.514, 9.02, 5.737], [9.442, 9.755, 8.423], [0.612, 1.935, 9.476], [4.476, 9.098, 7.641], [4.367, 7.167, 11.936], [7.927, 3.803, 6.675], [2.757, 10.432, 11.801], [8.487, 1.21, 6.872], [9.925, 4.195, 10.864], [2.069, 1.483, 9.934], [0.017, 8.71, 9.046], [10.393, 5.475, 11.766], [3.513, 2.834, 6.081], [3.08, 1.466, 11.18], [9.6, 1.244, 11.765], [0.571, 7.324, 5.636], [4.574, 1.642, 6.454], [4.758, 7.742, 8.475], [3.08, 4.024, 13.065], [9.878, 1.184, 10.196], [6.365, 0.366, 10.141], [5.736, 0.912, 12.743], [0.358, 5.767, 6.075], [0.544, 3.5, 9.888], [0.833, 9.361, 10.246], [5.62, 6.753, 7.537], [9.351, 6.058, 8.601], [1.823, 5.987, 10.286], [8.963, 4.898, 9.716], [4.083, 9.208, 6.06], [4.246, 5.067, 10.231], [1.308, 6.302, 11.801], [9.804, 0.37, 7.294], [9.699, 7.386, 9.453], [4.896, 7.964, 5.335], [0.142, 5.61, 7.696], [4.504, 1.344, 8.059], [8.195, 0.56, 12.111], [2.204, 5.357, 12.81], [0.369, 1.413, 7.998], [4.37, 0.25, 5.636], [4.905, 5.614, 11.623], [9.456, 5.36, 5.34], [1.322, 7.932, 12.235], [3.315, 7.041, 8.641], [1.314, 9.58, 11.759], [6.68, 0.106, 11.728], [8.207, 6.273, 7.487], [3.06, 4.377, 6.394], [7.349, 2.369, 7.083], [9.613, 6.264, 18.641], [9.706, 4.183, 24.189], [6.209, 6.99, 24.245], [8.082, -0.471, 19.872], [0.959, 8.141, 23.814], [9.708, 9.433, 24.19], [7.956, 2.891, 23.818], [4.37, 2.734, 18.367], [0.958, 6.671, 22.423], [0.956, 4.147, 22.231], [2.706, 4.184, 24.185], [2.794, 3.623, 14.671], [9.48, 7.034, 16.758], [2.708, 0.308, 22.715], [1.568, -0.242, 18.243], [7.959, 8.14, 23.818], [6.204, 1.741, 24.246], [6.206, 0.304, 22.72], [0.957, 2.891, 23.813], [7.955, 1.42, 22.432], [9.903, -0.124, 20.623], [2.708, 5.557, 22.715], [7.818, 4.217, 20.133], [4.466, 9.397, 22.232], [3.048, 9.596, 15.191], [2.708, 6.994, 24.24], [4.463, 4.148, 22.233], [4.458, 2.891, 23.816], [2.566, 2.757, 20.05], [2.636, 5.26, 20.604], [1.149, 9.434, 20.128], [7.958, 6.67, 22.429], [7.501, 5.678, 14.189], [7.322, 6.272, 18.793], [7.956, 4.144, 22.235], [2.626, 6.459, 18.77], [9.35, 2.459, 17.825], [2.64, 1.609, 18.33], [4.46, 6.672, 22.427], [9.705, 0.305, 22.718], [2.754, 0.071, 20.629], [9.597, 5.48, 20.562], [8.271, 8.022, 19.57], [6.114, 5.225, 20.689], [7.956, 9.395, 22.236], [5.862, 1.454, 18.669], [6.207, 4.181, 24.192], [2.93, 8.104, 19.969], [4.222, 0.156, 18.574], [7.279, 1.993, 17.442], [0.956, 9.396, 22.231], [7.728, -0.056, 16.583], [9.71, 6.993, 24.241], [4.454, 9.398, 20.101], [4.461, 8.141, 23.816], [0.955, 1.42, 22.424], [0.852, 3.806, 20.059], [9.46, 2.818, 20.0], [6.346, 2.846, 20.005], [0.914, 5.288, 18.614], [6.209, 5.555, 22.719], [4.458, 1.422, 22.426], [9.706, 5.556, 22.717], [6.208, 9.431, 24.194], [2.709, 9.434, 24.184], [0.453, 7.97, 18.86], [2.705, 1.743, 24.239], [2.52, 7.58, 17.162], [4.426, 4.123, 20.011], [4.635, 2.434, 14.874], [9.708, 1.743, 24.243], [0.83, 2.577, 18.195], [9.044, 1.302, 15.639], [2.909, 2.064, 16.246], [6.04, 1.502, 14.329], [6.206, 0.201, 20.546], [0.249, 0.203, 12.42], [8.789, 4.42, 18.252], [9.462, 8.182, 16.205], [6.759, -0.53, 18.256], [4.731, 7.994, 15.107], [8.365, 8.651, 15.758], [7.54, 2.522, 14.466], [8.652, 5.809, 14.263], [3.465, 2.664, 15.297], [6.222, 0.246, 15.48], [9.803, 5.97, 14.336], [9.078, 0.417, 18.285], [3.891, 8.786, 15.158], [8.534, 2.47, 15.265], [0.026, 8.904, 16.133], [4.23, 5.428, 18.568], [7.109, 7.37, 19.378], [6.024, 7.869, 19.761], [1.299, 8.75, 17.348]]}, "run_times": ["melt and quench of 2 cells with the learned potential PET-MAD, 64 runs (167 atoms): 2,160 to 5,905 s each on 4 vCPUs (AMD EPYC, Intel Xeon).", "r²SCAN relaxation, 125 runs (167 atoms): 148 to 845 s each on 16 vCPUs (AMD EPYC, Intel Xeon).", "HSE06 single point, 4 runs (167 atoms): 375 to 515 s each on 16 vCPUs (AMD EPYC)."]}